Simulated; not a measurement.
{"formula": "RbTiF5", "space_group": "Imma", "property": "refractive index and optical absorption", "method": {"name": "r²SCAN by independent particles, moved to HSE06's gap, without excitons, local fields, phonons or spin–orbit coupling", "program": "dft", "known_error": "In our tests on 54 crystals with direct gaps over 1.2 eV, it missed the refractive index measured below the gap by 3% on average, while Abbe numbers were about a quarter too high, and absorption near the edge was often only half the measured."}, "notes": ["The onsets share the error of HSE06's gap. We have no test on such crystals, and in our tests on other compounds of early transition metals HSE06 was usually wider than the measured gap, mostly an edge of absorption, by 0.4 to 1.0 eV.", "Coordinates of k are in the reciprocal axes of the conventional cell.", "The remaining notes are on the crystal's structure and ground state.", "The gap of a halide in r²SCAN is typically 25 to 35% too narrow, by our tests."], "caution": "The crystal's structure or ground state is in some doubt; see the notes after the results.", "structure": {"cell": {"a": 7.729, "b": 7.989, "c": 7.901}, "sites": [["Rb", "4e", 0, 0.25, 0.7275], ["Ti", "4c", 0.25, 0.25, 0.25], ["F", "4e", 0, 0.25, 0.2932], ["F", "8g", 0.25, 0.0199, 0.25], ["F", "8i", 0.2144, 0.25, 0.0204]], "relaxed_in": "r²SCAN", "starting_structure": "a calculated one from the Alexandria database"}, "values": {"refractive_index_at_long_wavelengths": 1.49, "electronic_permittivity": 2.22, "refractive_index_at_589_nm": 1.5, "refractive_index_at_589_nm_by_polarisation": {"along a": 1.44, "along b": 1.53, "along c": 1.53}, "birefringence_at_long_wavelengths": 0.086, "birefringence_at_589_nm": 0.093, "abbe_number": 49, "onset_of_direct_absorption_at_1_per_μm_eV": 7.01, "onset_above_band_gap_eV": 0.75, "onset_of_direct_absorption_at_10_per_μm_eV": 7.06, "direct_absorption_at_589_nm_per_μm": 0, "efficiency_of_an_ideal_solar_cell_0.5_μm_thick_by_direct_absorption_percent": 0.0}, "ground_state": {"method": "r²SCAN", "program": "dft", "energy_above_hull_meV_per_atom": 29, "magnetic_order": "none"}, "notes_on_the_results": {"notes": ["Every transition is moved up by 1.63 eV, which makes the least direct gap 6.26 eV, as in HSE06. That is also its band gap, to within 0.02 eV.", "The transition across r²SCAN's least direct gap, at the zone-boundary point k = (0, 1, 0), is forbidden or nearly so: its Kane energy 2|p|²/m is under 0.01 eV. The first transition at that point whose mean Kane energy is 1 eV or more lies 0.81 eV higher.", "Direct absorption that is under 1 per μm, but can still matter in a thick piece, begins at the least direct gap of 6.26 eV.", "Some polarisation reaches 1 per μm at 7.00 eV, and at 7.18 eV all of them do, a spread of 0.18 eV. By axis, it is first reached at 7.18 eV along a, 7.00 eV along b and 7.00 eV along c.", "Up to 13 eV, the mean ε₂, smoothed by 0.1 eV, has peaks of 4.9 at 7.5 eV, 1.0 at 8.9 eV and 3.3 at 11.2 eV.", "The remaining notes are on the crystal's structure and ground state.", "The crystal lies 29 meV per atom above another structure of this formula, one built by analogy with a form of RbCrF₅, in space group Pmc2_1."]}, "run_times": {"this_property": ["HSE06 single point with band energies (14 atoms, 3×3×3 k-mesh, bands at 8 k-points): 16 s on 16 vCPUs (Intel Xeon).", "r²SCAN single point with independent-particle optics (14 atoms, 4×4×4 k-mesh, 116 bands, k·p interpolation between the k-points): 1.8 min on 4 vCPUs (Intel Xeon).", "r²SCAN single point with independent-particle optics (14 atoms, 4×4×4 k-mesh, 1 k-point for the optics, 40 empty bands): 29 s on 4 vCPUs (Intel Xeon).", "Together these used 14 vCPU-minutes."]}}